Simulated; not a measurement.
{"formula": "Y4MgS2", "space_group": "Cmcm", "property": "orbital make-up of the electronic states", "method": {"name": "r²SCAN+rVV10, with Löwdin's projections of the states", "program": "our DFT code", "known_error": "In our tests on 61 crystals, our DFT code and VASP agreed within 0.05 eV on a centre and 1 point on a share nine times in ten, but another choice of orbitals often changes a share by 10 to 60% of itself, and typically moves a centre by 0.1 eV, or by 0.3 for an early metal's d and 0.7 for a metal's p."}, "notes": ["Our DFT code projects the states on free atoms' orbitals, made orthogonal by Löwdin's method, and our own script averages over energy, so counts and shares are approximate.", "A shell's centre is the mean energy of the middle 80% of its filled states, over all its element's atoms, and its marks are the means around their 10% and 90% points. Its count includes its share of the bonds, so a formally empty shell has one too.", "Energies are from the Fermi level, and states are counted down to −17 eV. A shell may have gaps between its marks, so its centre is a mean and needn't be a level. Weight in a distant band can pull a mark far out, and the centre too.", "Densities of states are of both spins, and are converged to about 5%, except beside narrow peaks and in dips. Those at the Fermi level are averaged over about 0.1 eV, so beside a steep edge they take in its tail.", "The rest of the states lies in shells that aren't named, such as most elements' outer s, or in no orbital, as between the atoms. Most metals' empty p shells aren't projected on, so their neighbours' counts and shares take in part of that weight.", "The d shell of Y is wide enough to take in part of the neighbours' states, so its weight in the filled states and at the Fermi level can be too high."], "caution": "The crystal's structure or ground state is in some doubt; see the notes after the results.", "values": {"filled_shells": {"Y 4d": {"electrons_per_atom": 2.2, "centre_eV": -2.01, "lower_mark_eV": -7.4, "upper_mark_eV": -0.3}, "S 3p": {"electrons_per_atom": 4.6, "centre_eV": -5.13, "lower_mark_eV": -5.9, "upper_mark_eV": -4.3}}, "states_at_the_fermi_level_per_eV_per_atom": 0.62, "mean_states_per_eV_per_atom_in_ranges_from_the_fermi_level": {"−1.5 to 0 eV": 0.73, "−0.3 to 0 eV": 0.54, "0 to 0.3 eV": 0.61, "0 to 1.5 eV": 0.58}, "shares_at_the_fermi_level_percent": {"Y 4d": 85, "S 3p": 3, "the rest": 12}, "states_at_the_fermi_level_per_eV_per_atom_of_its_element": {"Y 4d": 0.92, "S 3p": 0.065}}, "structure": {"cell": {"a": 3.966, "b": 13.107, "c": 13.642}, "sites": [["Y", "4a", 0, 0, 0], ["Y", "4c", 0, 0.4237, 0.25], ["Y", "8f", 0, 0.2639, 0.6143], ["Mg", "4c", 0, 0.1073, 0.25], ["S", "8f", 0, 0.3661, 0.0576]], "relaxed_in": "r²SCAN+rVV10", "starting_structure": "a calculated one from the Alexandria database"}, "ground_state": {"method": "r²SCAN+rVV10", "program": "our DFT code", "energy_above_hull_meV_per_atom": 22, "magnetic_order": "ferromagnetic", "kind_of_order_is_decided_in_this_method": false}, "notes_on_the_results": {"notes": ["Within 1.5 eV of the Fermi level the density of states, per eV and atom and averaged over about 0.1 eV, is highest (1.19) at −0.90 eV. It stays above half of that from −1.18 to −0.28 eV. Within 1.5 eV of the Fermi level it is lowest (0.18) at the lower end of that range.", "The remaining notes are on the crystal's structure and ground state.", "The magnetic order is undecided, since the lowest states are too close to rank with confidence. DFT often gives a metal weak moments that the real one lacks, so this one's may not be real."]}, "run_times": {"this_property": ["Our DFT code, r²SCAN+rVV10 single point with density of states, 4 runs (14 atoms, 1,445-point k-mesh for the density of states, spin-polarised): from 2.3 min (243 k-points) to 4.5 min (784 k-points) on 16 vCPUs, summing to 14 min."]}}